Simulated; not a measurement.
{"formula": "CeCoCr2O8", "space_group": "Cm", "property": "refractive index and optical absorption", "method": {"name": "r²SCAN+U by independent particles, moved to HSE06's gap, without excitons, local fields, phonons or spin–orbit coupling", "program": "dft", "known_error": "We have no test on magnets, and in our tests on 54 other crystals with direct gaps over 1.2 eV, it missed the refractive index measured below the gap by 3% on average."}, "notes": ["Spin–orbit coupling, which is left out, splits a partly filled f shell, and may change the gap and this spectrum markedly.", "HSE06 can hold up moments and open a false gap in a compound that is really a metal, as many with one d electron or a mixed valence are.", "The onsets share the error of HSE06's gap. In our tests on 44 magnetic insulators of 3d metals, HSE06 missed the measured gap, mostly an edge of absorption, by 0.7 eV on average, and was usually too wide.", "Coordinates of k are in the reciprocal axes of the conventional cell.", "The remaining notes are on the crystal's structure and ground state.", "In our tests on oxides, the gap in r²SCAN with a U missed measured ones by 0.5 eV on average, and was about as often too wide as too narrow.", "r²SCAN+U can choose the wrong magnetic order, or give one to a crystal that really has none.", "With a U, an order of the d orbitals can distort a crystal far more than it really does."], "caution": "Some of these results are doubtful; see the notes after them.", "structure": {"cell": {"a": 8.399, "b": 5.585, "c": 7.114, "beta": 92.79}, "sites": [["Ce", "2a", 0, 0, 0], ["Co", "2a", 0.0065, 0, 0.4869], ["Cr", "2a", 0.3782, 0, 0.7181], ["Cr", "2a", 0.6407, 0, 0.2667], ["O", "2a", 0.2459, 0, 0.5474], ["O", "2a", 0.2952, 0, 0.9216], ["O", "2a", 0.7297, 0, 0.0568], ["O", "2a", 0.7776, 0, 0.4388], ["O", "4b", 0.0264, 0.2454, 0.2687], ["O", "4b", 0.4888, 0.2487, 0.7086]], "relaxed_in": "r²SCAN+U (U = 1 eV on Ce, 2.3 eV on Co and 1 eV on Cr)", "starting_structure": "a calculated one from the Alexandria database"}, "values": {"refractive_index_at_long_wavelengths": 2.26, "electronic_permittivity": 5.09, "refractive_index_at_589_nm": 2.79, "refractive_index_at_589_nm_by_polarisation": {"at 42° from a": 2.63, "at 40° from c": 2.59, "along b": 3.22}, "birefringence_at_long_wavelengths": 0.215, "birefringence_at_589_nm": 0.636, "abbe_number": null, "onset_of_direct_absorption_at_1_per_μm_eV": 1.91, "onset_above_band_gap_eV": 0.09, "onset_of_direct_absorption_at_10_per_μm_eV": 2.02, "direct_absorption_at_589_nm_per_μm": 36, "efficiency_of_an_ideal_solar_cell_0.5_μm_thick_by_direct_absorption_percent": 17.7}, "ground_state": {"method": "r²SCAN+U", "program": "dft", "energy_above_hull_meV_per_atom": 129, "magnetic_order": "ferrimagnetic", "kind_of_order_is_decided_in_this_method": false}, "notes_on_the_results": {"notes": ["Every transition is moved up by 1.49 eV, which makes the least direct gap 1.84 eV, as in HSE06. That is also its band gap, to within 0.02 eV.", "The transition across r²SCAN+U's least direct gap, at the zone-boundary point k = (0, 0, 0.5), is forbidden or nearly so: its Kane energy 2|p|²/m is under 0.01 eV. No transition at that point up to 3.0 eV higher has a mean Kane energy of 1 eV.", "Some polarisation reaches 1 per μm at 1.90 eV, and at 1.99 eV all of them do, a spread of 0.09 eV. The first polarisation lies along b and the last at 33° from a, 90° apart.", "Up to 9 eV, the mean ε₂, smoothed by 0.1 eV, has 5 peaks, of which the lowest in energy and the most prominent are 5.6 at 2.1 eV, 3.2 at 3.8 eV, 4.8 at 5.5 eV and 5.0 at 6.6 eV.", "Light of 589 nm lies above the direct gap, so the index there is the real part of a complex one, which we haven't tested and which can change fast with the wavelength. The mean index doesn't rise from 656 nm to 486, where it is 2.82 and 1.89, so it has no Abbe number.", "Sunlight (AM1.5G) offers 19.0 mA/cm² above the band gap of 1.82 eV, of which a film 500 nm thick on a mirror, with no reflection at its front, absorbs 12.7. With only the radiative loss of a perfect absorber with that gap, a film's efficiency would be 17.7%. That is as uncertain as the absorption near the edge.", "The shift exceeds the gap that it corrects, so the strength of the absorption near the edge is uncertain. Where that absorption is strong, the index is uncertain too, even at long wavelengths. In a magnet one shift for all transitions is crude, and those within an ion's own shell, which colour many such crystals, are missing. r²SCAN+U misplaces the f levels of Ce, so the transitions from or to them are unreliable.", "The remaining notes are on the crystal's structure and ground state.", "The crystal's relaxation began in space group C2/m with 12 atoms in the primitive cell, and didn't keep that symmetry.", "The magnetic order is undecided, since the lowest states are too close to rank with confidence.", "Against the structure on which the magnetic orders were first compared, the lowest one's relaxation strains the crystal by up to 2.0% and shifts atoms by up to 0.11 Å."]}, "run_times": {"this_property": ["HSE06 single point with band energies (12 atoms, 48 k-points, bands at 7 k-points, spin-polarised): 7.9 min on 16 vCPUs (Intel Xeon).", "r²SCAN+U single point with independent-particle optics, 2 runs (12 atoms, 240 k-points, spin-polarised): 47 s (1 k-point for the optics, 42 empty bands) and 6.0 min (64 empty bands, k·p interpolation between the k-points) on 16 vCPUs (AMD EPYC).", "Together these used 3.9 vCPU-hours."]}}